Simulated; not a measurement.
{"formula": "CaCoF6", "space_group": "R-3", "property": "effective masses", "method": {"name": "r²SCAN+U without spin–orbit coupling or phonons, as the bare bands' conductivity masses, averaged over each edge's carriers at 300 K", "program": "The DFT code and BoltzTraP2 26.3.1"}, "notes": ["A carrier's mass is the harmonic mean over directions.", "The distance to the next band is the least at one k-point, among the states within 0.1 eV of the edge.", "A density-of-states mass is that of one band with both spins which would hold as many carriers.", "The moments are held in their order, which a real crystal may have lost at 300 K. Another order, even of nearly the same energy, can halve or double a heavy mass.", "These masses can depend strongly on the U, and with the same U two codes differed by a quarter in one of our tests. Real carriers in such a crystal may hop as small polarons, which are left out.", "Coordinates of k are in the reciprocal axes of the conventional cell.", "The remaining notes are on the crystal's structure and ground state.", "In our tests on five chlorides and bromides, the gap in r²SCAN with a U was up to 1.5 eV too narrow. We have tested no fluoride, whose gap may be several eV too narrow.", "r²SCAN+U can choose the wrong magnetic order, or give one to a crystal that really has none."], "caution": "Some of these results are doubtful; see the notes after them.", "structure": {"cell": {"a": 5.105, "c": 13.934}, "sites": [["Ca", "3a", 0, 0, 0], ["Co", "3b", 0, 0, 0.5], ["F", "18f", -0.0097, 0.2807, 0.5737]], "relaxed_in": "r²SCAN+U (U = 2.3 eV on Co)", "starting_structure": "a calculated one from the Materials Project"}, "values": {"electron_mass_mₑ": 11, "electron_masses_by_direction_mₑ": {"in the ab plane": 11, "along c": 12}, "electron_density_of_states_mass_mₑ": 4.9, "effective_density_of_conduction_states_at_300_K_per_cm3": 2.7e+20, "conduction_bottom_at": "Γ", "distance_to_the_next_conduction_band_of_its_spin_eV": 1.19, "distance_to_the_conduction_bottom_of_the_other_spin_eV": 0.57, "hole_mass_mₑ": 6.6, "hole_masses_by_direction_mₑ": {"in the ab plane": 5.1, "along c": 16}, "hole_density_of_states_mass_mₑ": 9.5, "effective_density_of_valence_states_at_300_K_per_cm3": 7.3e+20, "valence_top_at": "zone-boundary point k = (0.5, 0, 0.5)", "distance_to_the_next_valence_band_of_its_spin_eV": 0.06, "distance_to_the_valence_top_of_the_other_spin_eV": 0.39}, "ground_state": {"method": "r²SCAN+U", "program": "dft", "energy_above_hull_meV_per_atom": 0, "magnetic_order": "ferromagnetic", "kind_of_order_is_decided_in_this_method": false}, "notes_on_the_results": {"notes": ["The gap of these bands, 2.08 eV, is well under HSE06's, 3.69, but HSE06 can overstate the gaps of such compounds, so either may be the nearer.", "The remaining notes are on the crystal's structure and ground state.", "The magnetic order is undecided, since the lowest states are too close to rank with confidence.", "The gap depends on the order: in r²SCAN+U and on the same k-points, another state, with opposed spins and no net moment, has a gap that is 0.14 eV wider."], "on_the_method": {"known_error": "We have no test on magnets or on bands as narrow as its electrons' and holes', whose masses depend strongly on the functional and the U, and whose real carriers often hop as small polarons."}}, "run_times": {"this_property": ["r²SCAN+U single point with band energies, 5 runs (8 atoms, 8×8×8 k-mesh, spin-polarised): from 6 s (bands at 14 k-points) to 17 s (bands at 320 k-points) on 16 vCPUs (AMD EPYC), summing to 58 s.", "BoltzTraP2, band interpolation and Boltzmann transport (8 atoms, 4 bands, 358 irreducible k-points): 7 s on 4 vCPUs (Intel Xeon).", "Together these used 16 vCPU-minutes."]}}